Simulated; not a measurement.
{"subject": "Segregation of N as an interstitial to the coincidence interface of B20 CoSi(001) with TiN(001)", "series": ["Guests as interstitials at the coincidence interface of B20 CoSi(001) with TiN(001), in which the guest changes", "N as an interstitial at the interfaces of CoSi (B20), in which the other material or the faces that meet changes"], "method": "Plane-wave PAW r²SCAN, at a cutoff of 510 eV, with no spin–orbit coupling, zero-point energy or entropy. The periodic cell has 168 sites and one guest for every 0.77 nm² of the interface, 8.8 Å from its images. Its size is fixed, and its second interface, whose atoms are held, is 13.8 Å away across the CoSi. The learned potential PET-MAD proposed forms at the interface from 66 starts. r²SCAN relaxed 7 of those forms, mostly the likeliest to be lowest. The perfect crystal, in a cell of 128 sites, was searched likewise. Throughout, the perfect crystal included, the guest is an added atom. It may prefer another sort of site, which isn't compared here. A guest beside a vacancy wasn't tried, and a large one may lie lower there. Nor was it tried on the sites of the TiN or inside that, where it may lie lower. Relaxations ran to 0.015 eV/Å, looser than the program's default, on 5 k-points with a Gaussian smearing of 0.25 eV. Each energy is a single point on 33 k-points, at a smearing of 0.15 eV, with a search for lower electronic states, extrapolated to no smearing. In those the program solves a few k-points and interpolates to the rest, which isn't its default, and the search's trials take a coarser mesh. The other cells' meshes are about as dense. The other methods are such single points on r²SCAN's lowest structures, scaled to their own volume of CoSi: PBEsol (480 eV, lengths × 1.0007) and RPBE (480 eV, lengths × 1.0174). Neighbours are an element's atoms up to 1.25 times as far as its nearest. A segregation energy is a form's energy less that of the guest's lowest form in the perfect crystal, so a negative one means that the interface binds it. Whether the guest would dissolve or precipitate isn't tested.", "known_errors": "In our tests on 6 cases at interfaces, twice the area moved the lowest segregation energy by 0.04 eV on average (8% of the mean size, and at most 0.11 eV), and the change in the work of separation by 0.07 eV on average (8% of the mean size, and at most 0.18 eV). Harder searches on other potentials found a form over 0.05 eV lower, in the bulk or at the interface, in none of 20 random cases, and on the faces in 4 of 20. None of those tests had a compound wire or SiO2. An added guest in a conducting compound has many forms. ", "lab_check": "Too few measurements could be compared to pass or fail our segregation energies at interfaces. Against the only one, a loosely measured enthalpy at Al's interface with Al₂O₃, r²SCAN bound the guest too weakly, by 57% of the measured size.", "clean_interface": {"method": "r²SCAN", "surface_cells_of_wire_and_partner": [4, 9], "angle_between_their_shortest_lattice_vectors_deg": 0.0, "wire_strain_percent": 0, "partner_principal_strains_percent": [-2.4, -2.4], "wire_thickness_A": 13.8, "partner_thickness_A": 9.1, "wire_atoms_in_a_full_layer": 16, "wire_atoms_added_at_the_interface": 0, "wires_outer_layers": [{"atoms": 16, "spacing_from_the_partners_first_layer_A": 2.68}], "pairs_across_the_interface": {"Co-N": {"shortest_A": 2.12, "within_2.36_A": {"pairs_per_nm2": 2.6, "mean_A": 2.17}}, "Co-Ti": {"shortest_A": 2.52, "within_3.43_A": {"pairs_per_nm2": 20.8, "mean_A": 2.92}}, "Si-N": {"shortest_A": 2.31}, "Si-Ti": {"shortest_A": 2.54, "within_3.25_A": {"pairs_per_nm2": 14.3, "mean_A": 2.78}}}, "work_of_separation_J_m2": 1.19, "work_of_parting_one_layer_within_the_wire_J_m2": 2.92, "doubts": ["Some of these results are doubtful; see the notes after them."], "found_by": "learned potentials' searches over translations and the number of the wire's formula units, with the lowest forms relaxed in r²SCAN. The orientation and termination were chosen, and the interface was kept sharp.", "notes_on_the_results": {"doubts": ["It has an electronic state 0.11 eV a cell below the one in which it was relaxed."]}}, "doubts": ["Some of these results are doubtful; see the notes after them."], "in_the_perfect_crystal": [{"form": "interstitial", "r²SCAN": {"nearest_site_of_the_clean_cell_A": 1.31, "guest_to_neighbours_A": {"Si": [1.69, 1.7], "Co": [1.8, 1.98, 2.07]}, "guest_Voronoi_volume_A3": 7.5, "largest_move_of_the_host_A": 0.4, "guest_Bader_charge_e": -2.02}}], "at_the_interface": [{"form": "interstitial, 0.7 Å from the plane", "such_places_per_nm2": 1.3, "r²SCAN": {"nearest_site_of_the_clean_cell_A": 1.53, "guest_to_neighbours_A": {"Si": [1.76, 1.77], "Co": [1.91], "Ti": [1.95]}, "guest_Voronoi_volume_A3": 9.4, "largest_move_of_the_host_A": 0.52, "guest_Bader_charge_e": -2.0, "segregation_energy_eV": -3.18}}, {"form": "interstitial, 0.7 Å from the plane", "such_places_per_nm2": 1.3, "r²SCAN": {"nearest_site_of_the_clean_cell_A": 1.59, "guest_to_neighbours_A": {"Si": [1.73], "Co": [1.92, 1.94], "Ti": [1.97]}, "guest_Voronoi_volume_A3": 9.2, "largest_move_of_the_host_A": 0.47, "guest_Bader_charge_e": -1.68, "segregation_energy_eV": -2.71}}, {"form": "interstitial, 0.7 Å from the plane", "such_places_per_nm2": 1.3, "r²SCAN": {"nearest_site_of_the_clean_cell_A": 1.5, "guest_to_neighbours_A": {"Si": [1.77, 1.77], "Co": [1.91], "Ti": [1.92]}, "guest_Voronoi_volume_A3": 9.4, "largest_move_of_the_host_A": 0.53, "guest_Bader_charge_e": -1.97, "segregation_energy_eV": -2.71}}, {"form": "interstitial, 0.8 Å from the plane", "such_places_per_nm2": 1.3, "r²SCAN": {"nearest_site_of_the_clean_cell_A": 1.49, "guest_to_neighbours_A": {"Si": [1.76], "Co": [1.9, 1.95], "Ti": [2.02, 2.13]}, "guest_Voronoi_volume_A3": 8.3, "largest_move_of_the_host_A": 0.41, "guest_Bader_charge_e": -1.78, "segregation_energy_eV": -2.58}}, {"form": "interstitial, 0.6 Å from the plane", "such_places_per_nm2": 1.3, "r²SCAN": {"nearest_site_of_the_clean_cell_A": 1.54, "guest_to_neighbours_A": {"Si": [1.73], "Co": [1.86, 1.91], "Ti": [1.9]}, "guest_Voronoi_volume_A3": 9.2, "largest_move_of_the_host_A": 0.37, "guest_Bader_charge_e": -1.67, "segregation_energy_eV": -2.44}}, {"form": "interstitial, 0.6 Å from the plane", "such_places_per_nm2": 1.3, "r²SCAN": {"nearest_site_of_the_clean_cell_A": 1.85, "guest_to_neighbours_A": {"Si": [1.77, 1.97], "Co": [1.95], "Ti": [2.01, 2.27]}, "guest_Voronoi_volume_A3": 9.0, "largest_move_of_the_host_A": 0.43, "guest_Bader_charge_e": -1.92, "segregation_energy_eV": -2.36}}], "lowest_form": {"segregation_energy_eV": {"r²SCAN": -3.18, "PBEsol": -3.12, "RPBE": -2.99}, "agreement": "The methods agree on the sign. In r²SCAN, PBEsol and RPBE the interface binds the guest. They span 0.19 eV, or 6% of the largest."}, "cohesion": {"method": "The cell is parted between its two materials by 13 Å of vacuum, with a dipole correction, and relaxed. The change in the work of separation is the guest's energy on the faces less that in its lowest form at the interface (Rice and Wang's measure), so a positive one strengthens it and a negative one embrittles it. This is ideal brittle parting, with no plasticity, and it matters only as far as the guest gathers there. r²SCAN relaxed 4 of the potential's forms on the faces. The two materials stay joined at the cell's second interface.", "lab_check": "This sort missed its lab check, of the sign of a guest's effect on adhesion. With the guest in the lowest form that counted on either face, r²SCAN (in some cases r²SCAN+rVV10) had the right sign in 12 of 13 cases where it lowers a measured adhesion, and in 6 of 11 where it raises one (3 of 11 before we found values on oxides' faces unsound, and stopped counting them). With the guest kept on the wire's face those were 9 of 13 and 9 of 11. Most of the measurements are loose, and a bare face can be far more reactive than a real one.", "doubts": ["Some of these results are doubtful; see the notes after them."], "with_the_guest_on_the_face_of_the_wire": {"form": "added, 0.6 Å beyond the outermost plane of the face of CoSi", "r²SCAN": {"guest_to_neighbours_A": {"Si": [1.71, 1.76], "Co": [2.05, 2.32]}, "largest_move_of_the_host_A": 0.27, "guest_Bader_charge_e": -2.04, "change_in_work_function_eV": 0.17, "segregation_energy_eV": -3.15}, "change_in_work_of_separation_eV_per_guest": {"r²SCAN": 0.03, "PBEsol": 0.33, "RPBE": 0.19}, "at_this_coverage": {"r²SCAN": {"J_m2": 0.01, "percent_of_the_clean_work": 0.5}}, "agreement": "In PBEsol and RPBE it raises the work of separation of the interface. In r²SCAN the value is within 0.05 eV of zero. They span 0.30 eV, or 91% of the largest."}, "with_the_guest_on_the_face_of_the_other_material": {"form": "added, 1.1 Å beyond the outermost plane of the face of TiN", "r²SCAN": {"guest_to_neighbours_A": {"N": [1.4]}, "largest_move_of_the_host_A": 0.14, "guest_Bader_charge_e": -0.8, "change_in_work_function_eV": 0.53, "segregation_energy_eV": -1.63}, "change_in_work_of_separation_eV_per_guest": {"r²SCAN": 1.55, "PBEsol": 1.51, "RPBE": 1.37}, "at_this_coverage": {"r²SCAN": {"J_m2": 0.32, "percent_of_the_clean_work": 27.2}}, "agreement": "The methods agree on the sign. In r²SCAN, PBEsol and RPBE it raises the work of this parting, which isn't the easiest. They span 0.18 eV, or 12% of the largest."}, "notes_on_the_results": {"doubts": ["In r²SCAN and RPBE, on the faces, the cell without the guest is magnetic, which may be an artefact."]}}, "structure": {"about": "The lowest form at the interface, relaxed in r²SCAN, in Å, from the guest outwards. The interface is normal to z.", "cell": [[8.764, 0.0, 0.0], [0.0, 8.764, 0.0], [0.374, -0.217, 22.942]], "atoms": "N 0.00 0.00 0.00; Si 0.31 1.65 -0.53; Si -1.17 -0.65 -1.16; Co 1.44 -1.25 -0.01; Ti 0.22 -0.05 1.94; N -1.25 1.43 2.02; N -1.25 -1.53 2.02; Co -1.98 1.55 -1.39; Si 1.18 0.18 -2.68; N 1.72 -1.48 1.90; N 1.74 1.39 2.03; Si 0.20 -3.03 -0.65; Co 2.48 1.50 -1.30; Co 0.28 -1.93 -2.58; Ti -2.67 -0.06 1.88; Co -3.31 -0.74 -0.50; Ti 0.23 2.86 2.01; Ti 3.22 -0.02 1.48; Si 3.29 -0.70 -1.21; Co 0.29 2.41 -2.63; Ti 0.20 -2.99 1.96; Co -0.99 0.20 -3.46; Co -1.95 -2.90 -1.35; Co 1.21 3.72 -0.29; Si -1.08 3.69 -1.14; N 0.23 -0.05 4.10; Co 2.47 -2.97 -1.41; Si -3.27 0.17 -2.64; Ti -2.71 -2.98 1.50; Si -4.07 1.47 -0.44; Ti -2.68 2.89 1.87; Si -1.87 -2.01 -3.47; Ti 3.18 2.85 1.47; Ti -1.23 1.42 4.11; Ti -1.25 -1.52 4.10; Si -1.87 2.37 -3.47; Ti 1.71 -1.48 4.04; Ti 1.72 1.41 4.07; Ti 3.16 -2.97 1.87; Si 2.50 -2.03 -3.48; N -4.14 1.41 1.98; N -2.71 -0.05 4.04; Co 3.37 0.20 -3.51; N -4.18 -1.49 2.01; Si 2.52 2.35 -3.47; Co -3.25 3.63 -0.50; N 1.69 4.28 1.75; N -1.25 4.34 1.98; N 0.24 2.88 4.05; Co 1.18 -0.70 -4.80; N 0.24 -2.97 4.03; Si 0.31 1.52 -4.84; Si 3.34 3.69 -1.21; Si -4.15 -2.96 -0.59; Si 1.15 -4.25 -2.67; N 3.16 -0.05 4.13; Co -4.13 -1.99 -2.66; Co -4.13 2.41 -2.66; Co -0.98 -4.16 -3.51; Si 0.32 -2.85 -4.84; N -2.70 2.88 4.03; N -2.71 -2.97 4.07; Si -1.05 -0.66 -5.65; Co -3.20 -0.69 -4.80; N 3.15 2.88 4.07; N 3.14 -2.97 4.02; Si -3.24 -4.23 -2.67; Ti -4.16 -1.52 4.01; Ti -4.18 1.42 4.08; Ti -1.26 -4.41 4.06; Ti 1.72 4.31 4.01; Co 1.18 3.67 -4.80; Co -1.91 1.48 -5.69; Ti 0.23 -0.04 6.23; N -4.18 4.33 2.03; Co 2.46 1.48 -5.71; Co 3.39 -4.18 -3.55; N -1.23 1.42 6.23; Si -4.07 1.53 -4.85; N -1.23 -1.51 6.23; Si 3.33 -0.66 -5.66; N 1.69 -1.50 6.24; N 1.69 1.42 6.29; Co -1.92 -2.90 -5.70; Ti -2.72 -0.05 6.20; Co -3.19 3.68 -4.81; Si -1.05 3.72 -5.65; Ti 0.25 2.91 6.19; Co 2.45 -2.90 -5.70; Ti 0.24 -2.99 6.20; Si -4.06 -2.85 -4.86; Ti 3.15 -0.04 6.30; Si 1.13 0.16 -7.03; Ti -4.16 4.34 4.02; Co 0.26 -1.98 -6.98; Ti -2.69 2.89 6.21; Co 0.27 2.39 -6.98; Ti -2.69 -2.96 6.25; Si 3.33 3.71 -5.67; Ti 3.12 -2.97 6.23; Ti 3.12 2.89 6.27; N -4.17 1.43 6.27; N -4.17 -1.50 6.28; N -1.23 -4.42 6.23; Si -3.24 0.16 -7.04; N 1.70 -4.42 6.14; Co -1.01 0.20 -7.90; Si 1.14 -4.23 -7.02; Si -1.88 -2.03 -7.84; Co -4.11 -1.98 -6.98; Si -1.87 2.33 -7.85; Co -4.11 2.39 -6.99; Si 2.51 -2.02 -7.82; Ti -1.25 1.43 8.28; N 0.18 -0.03 8.51; Ti -1.24 -1.49 8.29; Si 2.52 2.33 -7.84; Co 3.38 0.20 -7.89; N -2.70 -0.04 8.28; N -4.17 -4.42 6.24; Ti 1.67 -1.52 8.44; N 0.26 2.91 8.24; Ti 1.66 1.43 8.47; N 0.27 -2.98 8.24; Si -3.24 -4.23 -7.03; Co -1.00 -4.18 -7.88; N 3.16 -0.03 8.43; N -2.70 2.91 8.30; N -2.71 -2.98 8.30; Co 1.19 -0.71 -9.16; N 3.12 -2.97 8.27; N 3.12 2.91 8.30; Si 0.33 1.51 -9.22; Ti -4.12 1.43 8.37; Ti -4.13 -1.51 8.44; Co 3.38 -4.18 -7.87; Si 0.31 -2.86 -9.20; Ti -1.20 -4.42 8.53; Co -3.19 -0.72 -9.19; Co 1.21 3.66 -9.15; Ti 1.68 -4.41 8.92; Si -1.06 -0.66 -10.07; Si -4.05 1.50 -9.25; Ti -4.16 -4.42 8.39; Co -3.18 3.65 -9.16; Co -1.92 1.44 -10.09; Si -4.07 -2.86 -9.23; Co 2.48 1.45 -10.10; Co -0.57 0.01 10.53; Si 3.33 -0.66 -10.05; Co -1.94 -2.90 -10.04; Co 2.47 -2.88 -9.99; Si -1.04 3.69 -9.99; Co 3.52 0.01 10.40; Si -1.48 2.23 10.79; Si -1.51 -2.21 10.80; Si 3.37 3.69 -9.99; Si 2.89 2.29 10.78; Si 2.84 -2.29 10.80; Co 0.29 -1.97 -11.30; Si 1.12 0.17 -11.45; Co 0.32 2.39 -11.32; Si -2.90 -0.03 11.33; Co -0.61 -4.35 10.85; Si 1.16 -4.21 -11.38; Co -4.13 -1.92 -11.37; Co -4.09 2.36 -11.37; Co 3.75 -4.36 10.89; Si -2.84 -4.43 11.37"}, "notes_on_the_results": {"doubts": ["r²SCAN gives CoSi moments here that are probably that functional's error, and which have moved its values at such interfaces by up to about 30%. So the other methods are the better guide.", "In r²SCAN, at the interface, the cell without the guest is magnetic, which may be an artefact."]}, "run_times": ["relaxations with the learned potential PET-MAD, which propose the guest's sites, 3 runs (128 to 168 atoms): 141 to 364 s each on 16 vCPUs (AMD EPYC).", "r²SCAN relaxation, 14 runs (128 to 169 atoms): 131 to 846 s each on 8 vCPUs (AMD EPYC, Intel Xeon).", "r²SCAN single point, with a search for lower electronic states, in the DFT code, 10 runs (128 to 169 atoms): 32 to 70 s each on one H200.", "r²SCAN single point, with a search for lower electronic states, in the DFT code, 2 runs (129 to 168 atoms): 1,040 to 9,244 s each on 16 vCPUs (AMD EPYC, Intel Xeon).", "PBEsol stresses of the perfect crystal, for its lattice, in the DFT code (8 atoms): 11 s on 16 vCPUs (AMD EPYC).", "PBEsol single point, with a search for lower electronic states, in the DFT code (129 atoms): 360 s on 16 vCPUs (AMD EPYC).", "PBEsol single point, with a search for lower electronic states, in the DFT code, 6 runs (128 to 169 atoms): 19 to 54 s each on one H200.", "RPBE stresses of the perfect crystal, for its lattice, in the DFT code (8 atoms): 11 s on 16 vCPUs (AMD EPYC).", "RPBE single point, with a search for lower electronic states, in the DFT code (129 atoms): 407 s on 16 vCPUs (AMD EPYC).", "RPBE single point, with a search for lower electronic states, in the DFT code (128 atoms): 24 s on one H100.", "RPBE single point, with a search for lower electronic states, in the DFT code, 5 runs (168 to 169 atoms): 20 to 35 s each on one H200.", "r²SCAN relaxation, 5 runs (168 to 169 atoms): 33 to 45 s each on one H200.", "r²SCAN relaxation (169 atoms): 1,359 s on 16 vCPUs (Intel Xeon)."]}